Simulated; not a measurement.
{"formula": "Ac3PaP2N8", "space_group": "P-3m1", "property": "band gap", "method": {"name": "HSE06, without phonons or spin–orbit coupling, but for the values that name the coupling", "program": "dft", "known_error": "In our three tests on gaps that end in an empty f level, HSE06 without spin–orbit coupling lay 0 to 1.1 eV above the measured optical gap."}, "notes": ["The change that spin–orbit coupling makes to the gap is from HSE06 made self-consistent with it.", "The remaining notes are on the crystal's structure and ground state.", "Few compounds of Pa have been made, so a missing competing phase is likelier than usual."], "values": {"band_gap_eV": 3.03, "gap_type": "indirect", "valence_top_at": "Γ", "conduction_bottom_at": "A", "least_direct_gap_eV": 3.06, "least_direct_gap_at": "Γ", "band_gap_with_spin_orbit_eV": 2.89, "gap_type_with_spin_orbit": "indirect, but nearly direct", "least_direct_gap_with_spin_orbit_eV": 2.91}, "structure": {"cell": {"a": 5.752, "c": 7.31}, "sites": [["Ac", "1a", 0, 0, 0], ["Ac", "2d", "1/3", "2/3", 0.3181], ["Pa", "1b", 0, 0, 0.5], ["P", "2d", "1/3", "2/3", 0.7805], ["N", "2d", "1/3", "2/3", 0.9983], ["N", "6i", 0.1793, 0.8207, 0.6892]], "relaxed_in": "r²SCAN", "starting_structure": "a calculated one from the Alexandria database"}, "ground_state": {"method": "r²SCAN", "program": "dft", "energy_above_hull_meV_per_atom": 0, "band_gap_eV": 1.91, "band_gap_with_spin_orbit_eV": 1.75, "magnetic_order": "none"}, "run_times": {"this_property": ["HSE06 single point with band energies, 2 runs (14 atoms): 56 s (18 k-points, bands at 1 k-point) and 5.8 min (4×4×4 k-mesh, bands at 2 k-points) on 16 vCPUs (Intel Xeon).", "HSE06+SOC single point with band energies (14 atoms, 18 k-points, bands at 1 k-point): 4.5 min on 32 vCPUs (Intel Xeon).", "Together these used 4.2 vCPU-hours."]}}